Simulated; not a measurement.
{"material": "Au(111) on La₂SiO₅(100) (X1 oxyorthosilicate structure)", "family": "metal films on oxides and halides", "design": {"metal": "Au(111)", "substrate": "La2SiO5(100)"}, "interface": "Au(111) on La₂SiO₅(100) (X1 oxyorthosilicate structure)", "metal_structure": "fcc", "model": "A clean film on a clean face, at 0 K. It is strained to a common cell with at least six of its atoms to a layer, and never to a smaller one or a multiple of that, even where the two lattices match, so it usually meets the face at many different sites. The work of adhesion is the work to part them, or twice the metal's surface energy if that is less. The contact angle follows from it by the Young–Dupré equation.", "method": "r²SCAN+rVV10 with PAW at 450 eV, in the DFT code. The learned potential PET-MAD searched for the face's reconstruction and the film's placing, and DFT relaxed the lowest that it found, with the ceramic's lower half held and the film's outer layers rigid. There is no dipole correction. Each material's crystal and surface energy, and an insulator's band edges, were calculated once beforehand, and aren't among this design's timed runs.", "check_against_measurements": {"summary": "The work of adhesion was compared with published wetting, mostly read at second hand (Harding 1970, Ogino 1973, Li 1992, Gladkikh 2015, and others). Nearly all is of liquid drops, whose works were divided by 0.78, the median ratio of the liquids' measured tensions to the calculated surface energies. On 46 pairs, changes were 0.73 J/m² off, against 0.84 for predicting none, but changes of substrate alone were no better than predicting none, and Fe, Co and Ni on silica came out about 1 J/m² too low. So the least change is supported only for a change of metal. A single contact angle, fitted to all pairs, does better, at 0.60. Pairs that reacted in the laboratory were left out, though some are allowed here, such as Ti on MgO. The angle was not scored, and the height and the barrier are unchecked. Three pairs that were found later, on Y₂O₃ and BaTiO₃, were missed by 0.4 to 0.6 J/m², and leave those figures nearly as they are. Only 16 of the listed crystals were compared, so the rest are unchecked, as are films of Sb, Bi and compounds.", "properties": {"work of adhesion": {"bar": "missed, with an error in a change of 0.73 J/m² where at most 0.45 was allowed, and 73% of signs right where 80% were needed", "least_change_taken_as_resolved": "0.8 J/m²"}}, "failed": {"a work of adhesion's change between two substrates": "an error in a change of 0.68 J/m², against a bar of 0.45 and 0.60 for predicting no change"}}, "work_of_adhesion_J_per_m2": 0.79, "work_to_part_J_per_m2": 0.79, "work_to_part_before_sides_relax_J_per_m2": 0.95, "work_to_part_by_PET_MAD_J_per_m2": 0.34, "given_back_as_sides_relax_J_per_m2": {"film": 0.05, "ceramic": 0.11}, "contact_angle_degrees": 111, "metal_surface_energy_J_per_m2": 1.22, "ceramic_surface_energy_mean_of_both_faces_J_per_m2": 1.08, "first_layer_above_highest_ceramic_atom_angstrom": 2.61, "first_layer_to_nearest_ceramic_atom": {"Au–O": {"least_angstrom": 2.39, "mean_angstrom": 3.19, "film_atoms": 15, "film_atoms_near_the_least": 3, "near_means_within_angstrom": 0.35}, "Au–La": {"least_angstrom": 3.09, "mean_angstrom": 3.6, "film_atoms": 15, "film_atoms_near_the_least": 5, "near_means_within_angstrom": 0.35}, "Au–Si": {"least_angstrom": 3.46, "mean_angstrom": 4.04, "film_atoms": 15, "film_atoms_near_the_least": 7, "near_means_within_angstrom": 0.35}}, "in_the_top_angstrom_of_a_cell_of_the_bare_face": "6 O, 2 La and 2 Si", "area_angstrom2": 104.9, "film_principal_strains": [-0.0093, -0.0299], "angle_as_laid_between_film_shortest_in_plane_bond_and_face_shortest_repeat_degrees": 0.0, "k_mesh": [3, 3, 1], "electron_barrier_with_HSE06_edges_eV": 3.74, "ceramic_HSE06_gap_on_its_mesh_eV": 6.28, "barrier_range_over_the_middle_atoms_eV": 0.6, "barrier_definition": "The bulk's HSE06 conduction edge, lined up on the electrostatic potential at the slab's middle atoms, less the slab's r²SCAN+rVV10 Fermi level. The range is the span of those atoms' line-ups. That span is between single sites of a thin, relaxed slab, and isn't the mean's error. In 173 test designs the innermost atoms alone moved the mean by at most about 0.25 eV.", "bulk_HSE06_and_r2SCAN_edges_seconds_on_16_CPUs": 377, "crystals": ["La₂SiO₅ is indexed in P21/c, with a = 9.288 Å, b = 7.463 Å, c = 7.031 Å, β = 108.5°, as DFT relaxed it. It started from the Materials Project's entry mp-5152, which PET-MAD relaxed first."], "structure_relaxed_by_PET_MAD": {"cell_angstrom": [[-7.463, 7.031, 0.0], [-7.463, -7.031, 0.0], [0.0, 0.0, 28.153]], "elements": ["O", "O", "O", "O", "La", "La", "La", "La", "O", "O", "O", "O", "Si", "Si", "Si", "Si", "O", "O", "O", "O", "O", "O", "O", "O", "O", "O", "O", "O", "La", "La", "La", "La", "La", "La", "La", "La", "O", "O", "O", "O", "O", "O", "O", "O", "O", "O", "O", "O", "Si", "Si", "Si", "Si", "O", "O", "O", "O", "La", "La", "La", "La", "O", "O", "O", "O", "Au", "Au", "Au", "Au", "Au", "Au", "Au", "Au", "Au", "Au", "Au", "Au", "Au", "Au", "Au", "Au", "Au", "Au", "Au", "Au", "Au", "Au", "Au", "Au", "Au", "Au", "Au", "Au", "Au", "Au", "Au", "Au", "Au", "Au", "Au", "Au", "Au", "Au", "Au", "Au", "Au", "Au", "Au", "Au", "Au", "Au", "Au", "Au", "Au", "Au", "Au", "Au", "Au", "Au", "Au", "Au", "Au", "Au", "Au", "Au"], "positions_angstrom": [[-9.522, -3.655, 5.5], [-9.522, 3.376, 5.5], [-9.131, -0.139, 5.501], [-1.668, -0.139, 5.501], [-4.406, 3.272, 5.561], [-4.406, -3.76, 5.561], [-14.246, -0.244, 5.561], [-6.784, -0.244, 5.561], [-11.643, -1.433, 5.518], [-4.18, -1.433, 5.518], [-7.01, 2.082, 5.517], [-7.01, -4.949, 5.517], [-8.054, -3.838, 6.141], [-8.054, 3.194, 6.141], [-10.6, -0.322, 6.142], [-3.137, -0.322, 6.142], [-4.153, 1.001, 6.192], [-11.616, 1.001, 6.192], [-7.038, 4.517, 6.192], [-7.038, -2.514, 6.192], [-8.333, -4.089, 7.774], [-8.333, 2.943, 7.774], [-10.321, -0.572, 7.774], [-2.858, -0.572, 7.774], [-14.023, -0.21, 7.823], [-6.56, -0.21, 7.823], [-4.633, 3.306, 7.822], [-4.633, -3.725, 7.822], [-4.654, 0.99, 8.697], [-12.117, 0.99, 8.697], [-6.54, 4.506, 8.697], [-6.54, -2.526, 8.697], [-0.949, 0.759, 9.039], [-8.412, 0.761, 9.042], [-10.243, -2.758, 9.035], [-10.248, 4.276, 9.045], [-2.843, 1.939, 9.827], [-10.306, 1.946, 9.828], [-8.352, -1.573, 9.825], [-8.352, 5.454, 9.827], [-12.122, -1.255, 9.873], [-4.674, -1.25, 9.892], [-6.519, 2.266, 9.888], [-6.533, -4.77, 9.87], [-7.869, -6.288, 11.455], [-7.866, 0.739, 11.449], [-10.775, -2.771, 11.452], [-3.322, -2.765, 11.462], [-11.785, -1.45, 11.505], [-4.329, -1.44, 11.524], [-6.862, 2.062, 11.518], [-6.867, -4.961, 11.504], [-7.925, -3.811, 11.992], [-7.927, 3.208, 12.011], [-10.728, -0.3, 12.0], [-3.264, -0.292, 12.009], [-8.164, -1.499, 12.184], [-8.135, 5.521, 12.18], [-3.035, 2.012, 12.186], [-10.521, 2.019, 12.182], [-5.753, 5.418, 12.224], [-5.751, -1.587, 12.267], [-5.44, 1.904, 12.258], [-12.897, 1.922, 12.222], [-15.59, 1.617, 15.247], [-13.104, 0.212, 15.233], [-18.081, 5.837, 15.259], [-15.593, 4.414, 15.311], [-18.092, 0.21, 15.257], [-15.601, -1.186, 15.354], [-13.111, -2.588, 15.194], [-18.089, 3.037, 15.308], [-20.569, -1.208, 15.15], [-18.081, -2.605, 15.238], [-15.59, -4.01, 15.234], [-20.569, 1.622, 15.158], [-13.094, 3.012, 15.209], [-18.069, -5.421, 15.361], [-23.045, 0.205, 15.252], [-16.411, 3.013, 17.813], [-13.927, 1.609, 17.764], [-11.439, 0.2, 17.799], [-16.41, 5.831, 17.802], [-18.912, 1.606, 17.778], [-16.422, 0.207, 17.811], [-13.92, -1.206, 17.788], [-18.906, 4.424, 17.787], [-21.376, 0.2, 17.728], [-18.907, -1.205, 17.76], [-16.417, -2.618, 17.801], [-21.382, 3.013, 17.727], [-21.38, -2.607, 17.754], [-18.91, -4.012, 17.799], [-16.395, -5.421, 17.808], [-17.234, 4.412, 20.286], [-14.747, 3.006, 20.286], [-12.259, 1.6, 20.286], [-9.771, 0.193, 20.286], [-19.722, 3.006, 20.286], [-17.234, 1.6, 20.286], [-14.747, 0.193, 20.286], [-12.259, -1.213, 20.286], [-22.21, 1.6, 20.286], [-19.722, 0.193, 20.286], [-17.234, -1.213, 20.286], [-14.747, -2.619, 20.286], [-22.21, -1.213, 20.286], [-19.722, -2.619, 20.286], [-17.234, -4.026, 20.286], [-15.576, 1.6, 22.653], [-13.088, 0.193, 22.653], [-18.064, 5.818, 22.653], [-15.576, 4.412, 22.653], [-18.064, 0.193, 22.653], [-15.576, -1.213, 22.653], [-13.088, -2.619, 22.653], [-18.064, 3.006, 22.653], [-20.551, -1.213, 22.653], [-18.064, -2.619, 22.653], [-15.576, -4.026, 22.653], [-20.551, 1.6, 22.653], [-13.088, 3.006, 22.653], [-18.064, -5.432, 22.653], [-23.039, 0.193, 22.653]]}, "structure_relaxed_by_DFT": {"cell_angstrom": [[-7.463, 7.031, 0.0], [-7.463, -7.031, 0.0], [0.0, 0.0, 28.153]], "elements": ["O", "O", "O", "O", "La", "La", "La", "La", "O", "O", "O", "O", "Si", "Si", "Si", "Si", "O", "O", "O", "O", "O", "O", "O", "O", "O", "O", "O", "O", "La", "La", "La", "La", "La", "La", "La", "La", "O", "O", "O", "O", "O", "O", "O", "O", "O", "O", "O", "O", "Si", "Si", "Si", "Si", "O", "O", "O", "O", "La", "La", "La", "La", "O", "O", "O", "O", "Au", "Au", "Au", "Au", "Au", "Au", "Au", "Au", "Au", "Au", "Au", "Au", "Au", "Au", "Au", "Au", "Au", "Au", "Au", "Au", "Au", "Au", "Au", "Au", "Au", "Au", "Au", "Au", "Au", "Au", "Au", "Au", "Au", "Au", "Au", "Au", "Au", "Au", "Au", "Au", "Au", "Au", "Au", "Au", "Au", "Au", "Au", "Au", "Au", "Au", "Au", "Au", "Au", "Au", "Au", "Au", "Au", "Au", "Au", "Au"], "positions_angstrom": [[-9.522, -3.655, 5.5], [-9.522, 3.376, 5.5], [-9.131, -0.139, 5.501], [-1.668, -0.139, 5.501], [-4.406, 3.272, 5.561], [-4.406, -3.76, 5.561], [-14.246, -0.244, 5.561], [-6.784, -0.244, 5.561], [-11.643, -1.433, 5.518], [-4.18, -1.433, 5.518], [-7.01, 2.082, 5.517], [-7.01, -4.949, 5.517], [-8.054, -3.838, 6.141], [-8.054, 3.194, 6.141], [-10.6, -0.322, 6.142], [-3.137, -0.322, 6.142], [-4.153, 1.001, 6.192], [-11.616, 1.001, 6.192], [-7.038, 4.517, 6.192], [-7.038, -2.514, 6.192], [-8.333, -4.089, 7.774], [-8.333, 2.943, 7.774], [-10.321, -0.572, 7.774], [-2.858, -0.572, 7.774], [-14.023, -0.21, 7.823], [-6.56, -0.21, 7.823], [-4.633, 3.306, 7.822], [-4.633, -3.725, 7.822], [-4.654, 0.99, 8.697], [-12.117, 0.99, 8.697], [-6.54, 4.506, 8.697], [-6.54, -2.526, 8.697], [-0.942, 0.76, 8.963], [-8.408, 0.771, 8.977], [-10.246, -2.752, 8.957], [-10.258, 4.282, 8.988], [-2.823, 1.96, 9.797], [-10.297, 1.974, 9.818], [-8.371, -1.538, 9.797], [-8.363, 5.473, 9.817], [-12.157, -1.272, 9.91], [-4.717, -1.262, 9.944], [-6.486, 2.267, 9.957], [-6.499, -4.8, 9.887], [-7.903, -6.249, 11.491], [-7.918, 0.762, 11.474], [-10.72, -2.749, 11.465], [-3.293, -2.73, 11.502], [-11.785, -1.471, 11.523], [-4.317, -1.421, 11.555], [-6.886, 2.059, 11.561], [-6.869, -4.944, 11.507], [-7.927, -3.77, 11.936], [-7.937, 3.215, 12.065], [-10.756, -0.292, 12.015], [-3.255, -0.257, 12.002], [-8.303, -1.478, 12.109], [-8.213, 5.536, 12.127], [-2.874, 2.031, 12.107], [-10.471, 2.031, 12.135], [-5.724, 5.365, 12.311], [-5.708, -1.53, 12.383], [-5.492, 1.895, 12.38], [-12.932, 1.981, 12.305], [-15.582, 1.605, 15.018], [-13.077, 0.215, 14.998], [-18.041, 5.84, 15.001], [-15.572, 4.4, 15.119], [-18.058, 0.202, 15.027], [-15.57, -1.182, 15.2], [-13.066, -2.563, 14.817], [-18.06, 3.047, 15.109], [-20.544, -1.228, 14.778], [-18.05, -2.618, 15.008], [-15.574, -3.994, 14.952], [-20.548, 1.629, 14.75], [-13.072, 2.99, 14.894], [-18.034, -5.426, 15.21], [-23.036, 0.218, 15.021], [-16.381, 3.018, 17.542], [-13.901, 1.62, 17.456], [-11.417, 0.195, 17.517], [-16.37, 5.841, 17.524], [-18.897, 1.609, 17.466], [-16.402, 0.216, 17.547], [-13.884, -1.214, 17.494], [-18.888, 4.431, 17.481], [-21.314, 0.205, 17.322], [-18.883, -1.202, 17.441], [-16.382, -2.63, 17.527], [-21.333, 3.014, 17.319], [-21.335, -2.593, 17.421], [-18.893, -4.002, 17.513], [-16.33, -5.419, 17.536], [-17.246, 4.42, 19.899], [-14.758, 3.014, 19.899], [-12.271, 1.607, 19.899], [-9.783, 0.201, 19.899], [-19.734, 3.014, 19.899], [-17.246, 1.607, 19.899], [-14.758, 0.201, 19.899], [-12.271, -1.205, 19.899], [-22.221, 1.607, 19.899], [-19.734, 0.201, 19.899], [-17.246, -1.205, 19.899], [-14.758, -2.612, 19.899], [-22.221, -1.205, 19.899], [-19.734, -2.612, 19.899], [-17.246, -4.018, 19.899], [-15.588, 1.607, 22.266], [-13.1, 0.201, 22.266], [-18.075, 5.826, 22.266], [-15.588, 4.42, 22.266], [-18.075, 0.201, 22.266], [-15.588, -1.205, 22.266], [-13.1, -2.612, 22.266], [-18.075, 3.014, 22.266], [-20.563, -1.205, 22.266], [-18.075, -2.612, 22.266], [-15.588, -4.018, 22.266], [-20.563, 1.607, 22.266], [-13.1, 3.014, 22.266], [-18.075, -5.424, 22.266], [-23.05, 0.201, 22.266]]}, "run_times": ["search of a film's placings with PET-MAD (124 atoms): 105 s on 16 vCPUs (AMD EPYC).", "r²SCAN+rVV10 relaxation of a slab, 5 runs (60 to 124 atoms): 81 to 911 s each on 16 vCPUs (AMD EPYC, Intel Xeon).", "r²SCAN+rVV10 levels of a slab (124 atoms): 180 s on 16 vCPUs (Intel Xeon)."]}